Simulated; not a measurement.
{"formula": "RbSiH3", "space_group": "P2_1/m", "property": "effective masses", "method": {"name": "r²SCAN without spin–orbit coupling or phonons, as the bare bands' conductivity masses, averaged over each edge's carriers at 300 K", "program": "The DFT code and BoltzTraP2 26.3.1", "known_error": "In our tests against HSE06 with spin–orbit coupling, r²SCAN's mean masses were 8% off for the electrons of 12 semiconductors and 13% off for the holes of nine, which were mostly too light."}, "notes": ["A carrier's mass is the harmonic mean over directions.", "The distance to the next band is the least at one k-point, among the states within 0.1 eV of the edge.", "Coordinates of k are in the reciprocal axes of the conventional cell.", "The remaining notes are on the crystal's structure and ground state.", "The gap in r²SCAN is typically 20 to 30% too narrow, by our tests."], "structure": {"cell": {"a": 4.946, "b": 5.512, "c": 7.106, "beta": 109.05}, "sites": [["Rb", "2e", 0.1119, 0.25, 0.2481], ["Si", "2e", 0.4293, 0.25, 0.8165], ["H", "2e", 0.131, 0.25, 0.838], ["H", "4f", 0.3535, 0.0463, 0.6589]], "relaxed_in": "r²SCAN", "starting_structure": "a calculated one from the Open Quantum Materials Database"}, "values": {"electron_mass_mₑ": 0.71, "electron_masses_by_direction_mₑ": {"at 17° from [10−1]": 0.44, "along b": 0.78, "at 5° from [101]": 1.4}, "electron_density_of_states_mass_mₑ": 0.79, "effective_density_of_conduction_states_at_300_K_per_cm3": 1.8e+19, "conduction_bottom_at": "zone-boundary point k = (0, 0, 0.5)", "distance_to_the_next_conduction_band_eV": 0.76, "hole_mass_mₑ": 1.2, "hole_masses_by_direction_mₑ": {"at 21° from the normal to the bc plane": 0.68, "along b": 1.4, "at 8° from [10−1]": 3.0}, "hole_density_of_states_mass_mₑ": 1.4, "effective_density_of_valence_states_at_300_K_per_cm3": 4.2e+19, "valence_top_at": "Γ", "distance_to_the_next_valence_band_eV": 0.94}, "ground_state": {"method": "r²SCAN", "program": "dft", "energy_above_hull_meV_per_atom": 42, "magnetic_order": "none"}, "run_times": {"this_property": ["r²SCAN single point with band energies (10 atoms, 48 k-points, bands at 84 k-points): 12 s on 4 vCPUs (AMD EPYC).", "r²SCAN single point with band energies, 4 runs (10 atoms, 48 k-points): from 5 s to 6 s (both of those: bands at 320 k-points) on 16 vCPUs (AMD EPYC), summing to 23 s.", "BoltzTraP2, band interpolation and Boltzmann transport (10 atoms, 3 bands, 567 irreducible k-points): 4 s on 4 vCPUs (Intel Xeon).", "Together these used 7.2 vCPU-minutes."]}}